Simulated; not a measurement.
{"series": "A molecule breaks one of a surface atom's bonds (the etchant: HF; the proton's relay: H₂O; the surface: α-quartz SiO₂(10-10) with 7.6 vicinal silanols per nm²; the site: 1; the atom's end groups at first: F; the kind of bond: one to the solid; the earlier steps' gas: HF)", "what_changes": "the number of earlier steps on that atom", "about": "These values are gathered from the members' own records, and the series may have further members that aren't given here. A pair of members is compared in the methods that have both. The methods disagree on it if two put it in opposite orders, each by more than any stated margin, and it's otherwise too close to tell if one is within that margin. Signs are counted likewise. A percentage is null where the mean size is within the margin. Agreement between methods doesn't show that they're right.", "quantities": [{"quantity": "the barrier from the lowest earlier minimum on the surface to the saddle, in eV", "methods_and_checks": [{"for": ["1, (*O)₂SiF₂, bond to *O (a back bond)"], "about": "Plane-wave PAW DFT on slabs in VASP 6.6.1, with no zero-point terms. A learned potential proposed the structures, r²SCAN+rVV10 converged them, and any other method is a single point on those. Where 17 saddles from the same search were set against experiments, mostly for small molecules on silicon and metals, r²SCAN+rVV10's energy from the gas was off by 0.38 eV on average (70% of their mean size), and too low in 16. Against seven measured activation energies of eliminations from silanes, halodisilanes and germanes in the gas, r²SCAN+rVV10 with zero-point terms was off by 0.18 eV on average (8%), and missed our mark on the changes between like reactions (0.28 eV off, or about 100% of their mean size). On those molecules ωB97M-V (7%) and CCSD(T) (5%) met our marks. The highest step of one atom's removal didn't predict the measured activation energies of eight whole etches of Si and SiO₂, and missed our mark. Three of those, all by halogens or their atoms, had a stage for which no path to a stable product was found, and the other five were off by 0.8 eV on average (about 80%). These checks, and any counts of repeated searches, are from calculations in our DFT code, another code. The quickest 26 of 28 steps that were searched afresh in both codes had the same sort of outcome, though in one a search found only a part of the path. Their r²SCAN+rVV10 barriers and other energies differed by a mean 0.018 eV (under 2%), and by at most 0.05 eV but for two reaction energies (0.13 and 0.28 eV), whose searches probably found different products. The other 2 weren't compared. RPBE has no dispersion term, so can put a state that dispersion binds, as it does a large adsorbed molecule, far too high. The methods' agreement is therefore also counted without it. A value “on a cluster” is a hybrid's on the slab, corrected to the named method on a cluster that is cut from it, and so isn't independent of that hybrid's."}, {"for": ["2, (*O)SiF₃, bond to *O (a back bond)"], "about": "Plane-wave PAW DFT on slabs in VASP 6.6.1, with no zero-point terms. A learned potential proposed the structures, r²SCAN+rVV10 converged them, and any other method is a single point on those. Where 17 saddles from the same search were set against experiments, mostly for small molecules on silicon and metals, r²SCAN+rVV10's energy from the gas was off by 0.38 eV on average (70% of their mean size), and too low in 16. Against seven measured activation energies of eliminations from silanes, halodisilanes and germanes in the gas, r²SCAN+rVV10 with zero-point terms was off by 0.18 eV on average (8%), and missed our mark on the changes between like reactions (0.28 eV off, or about 100% of their mean size). On those molecules ωB97M-V (7%) and CCSD(T) (5%) met our marks. The highest step of one atom's removal didn't predict the measured activation energies of eight whole etches of Si and SiO₂, and missed our mark. Three of those, all by halogens or their atoms, had a stage for which no path to a stable product was found, and the other five were off by 0.8 eV on average (about 80%). These checks, and any counts of repeated searches, are from calculations in our DFT code, another code. The quickest 26 of 28 steps that were searched afresh in both codes had the same sort of outcome, though in one a search found only a part of the path. Their r²SCAN+rVV10 barriers and other energies differed by a mean 0.018 eV (under 2%), and by at most 0.05 eV but for two reaction energies (0.13 and 0.28 eV), whose searches probably found different products. The other 2 weren't compared. RPBE has no dispersion term, so can put a state that dispersion binds, as it does a large adsorbed molecule, far too high. The methods' agreement is therefore also counted without it."}], "agreement": {"margin": 0.03, "all methods but RPBE": {"on_each_pair's_order": {"agree": 0, "disagree": 0, "too_close_to_tell": 1}}, "all methods": {"on_each_pair's_order": {"agree": 0, "disagree": 0, "too_close_to_tell": 1}}, "HSE06-D3(BJ) against r²SCAN+rVV10": {"on_each_pair's_order": {"agree": 0, "disagree": 0, "too_close_to_tell": 1}, "mean_difference": 0.205, "mean_absolute_difference_as_percent_of_the_mean_size": 25.5}, "rev-vdW-DF2 against r²SCAN+rVV10": {"on_each_pair's_order": {"agree": 0, "disagree": 0, "too_close_to_tell": 1}, "mean_difference": 0.08, "mean_absolute_difference_as_percent_of_the_mean_size": 9.9}, "RPBE against r²SCAN+rVV10": {"on_each_pair's_order": {"agree": 0, "disagree": 0, "too_close_to_tell": 1}, "mean_difference": 0.5, "mean_absolute_difference_as_percent_of_the_mean_size": 62.1}}}, {"quantity": "the largest rise on the whole way from the reactants to the products, any desorption included, in eV"}, {"quantity": "the saddle's energy from the gas, in eV", "methods_and_checks": [{"for": ["1, (*O)₂SiF₂, bond to *O (a back bond)"], "about": "Plane-wave PAW DFT on slabs in VASP 6.6.1, with no zero-point terms. A learned potential proposed the structures, r²SCAN+rVV10 converged them, and any other method is a single point on those. Where 17 saddles from the same search were set against experiments, mostly for small molecules on silicon and metals, r²SCAN+rVV10's energy from the gas was off by 0.38 eV on average (70% of their mean size), and too low in 16. Against seven measured activation energies of eliminations from silanes, halodisilanes and germanes in the gas, r²SCAN+rVV10 with zero-point terms was off by 0.18 eV on average (8%), and missed our mark on the changes between like reactions (0.28 eV off, or about 100% of their mean size). On those molecules ωB97M-V (7%) and CCSD(T) (5%) met our marks. The highest step of one atom's removal didn't predict the measured activation energies of eight whole etches of Si and SiO₂, and missed our mark. Three of those, all by halogens or their atoms, had a stage for which no path to a stable product was found, and the other five were off by 0.8 eV on average (about 80%). These checks, and any counts of repeated searches, are from calculations in our DFT code, another code. The quickest 26 of 28 steps that were searched afresh in both codes had the same sort of outcome, though in one a search found only a part of the path. Their r²SCAN+rVV10 barriers and other energies differed by a mean 0.018 eV (under 2%), and by at most 0.05 eV but for two reaction energies (0.13 and 0.28 eV), whose searches probably found different products. The other 2 weren't compared. RPBE has no dispersion term, so can put a state that dispersion binds, as it does a large adsorbed molecule, far too high. The methods' agreement is therefore also counted without it. A value “on a cluster” is a hybrid's on the slab, corrected to the named method on a cluster that is cut from it, and so isn't independent of that hybrid's."}, {"for": ["2, (*O)SiF₃, bond to *O (a back bond)"], "about": "Plane-wave PAW DFT on slabs in VASP 6.6.1, with no zero-point terms. A learned potential proposed the structures, r²SCAN+rVV10 converged them, and any other method is a single point on those. Where 17 saddles from the same search were set against experiments, mostly for small molecules on silicon and metals, r²SCAN+rVV10's energy from the gas was off by 0.38 eV on average (70% of their mean size), and too low in 16. Against seven measured activation energies of eliminations from silanes, halodisilanes and germanes in the gas, r²SCAN+rVV10 with zero-point terms was off by 0.18 eV on average (8%), and missed our mark on the changes between like reactions (0.28 eV off, or about 100% of their mean size). On those molecules ωB97M-V (7%) and CCSD(T) (5%) met our marks. The highest step of one atom's removal didn't predict the measured activation energies of eight whole etches of Si and SiO₂, and missed our mark. Three of those, all by halogens or their atoms, had a stage for which no path to a stable product was found, and the other five were off by 0.8 eV on average (about 80%). These checks, and any counts of repeated searches, are from calculations in our DFT code, another code. The quickest 26 of 28 steps that were searched afresh in both codes had the same sort of outcome, though in one a search found only a part of the path. Their r²SCAN+rVV10 barriers and other energies differed by a mean 0.018 eV (under 2%), and by at most 0.05 eV but for two reaction energies (0.13 and 0.28 eV), whose searches probably found different products. The other 2 weren't compared. RPBE has no dispersion term, so can put a state that dispersion binds, as it does a large adsorbed molecule, far too high. The methods' agreement is therefore also counted without it."}], "agreement": {"margin": 0.03, "all methods but RPBE": {"on_each_pair's_order": {"agree": 0, "disagree": 0, "too_close_to_tell": 1}}, "all methods": {"on_each_pair's_order": {"agree": 0, "disagree": 1}}, "HSE06-D3(BJ) against r²SCAN+rVV10": {"on_each_pair's_order": {"agree": 1, "disagree": 0}, "mean_difference": 0.305, "mean_absolute_difference_as_percent_of_the_mean_size": 56.0}, "rev-vdW-DF2 against r²SCAN+rVV10": {"on_each_pair's_order": {"agree": 0, "disagree": 0, "too_close_to_tell": 1}, "mean_difference": 0.17, "mean_absolute_difference_as_percent_of_the_mean_size": 31.2}, "RPBE against r²SCAN+rVV10": {"on_each_pair's_order": {"agree": 0, "disagree": 1}, "mean_difference": 1.17, "mean_absolute_difference_as_percent_of_the_mean_size": 214.7}}}, {"quantity": "the adsorption energy, in eV", "methods_and_checks": [{"for": ["1, (*O)₂SiF₂, bond to *O (a back bond)"], "about": "Plane-wave PAW DFT on slabs in VASP 6.6.1, with no zero-point terms. A learned potential proposed the structures, r²SCAN+rVV10 converged them, and any other method is a single point on those. Where 17 saddles from the same search were set against experiments, mostly for small molecules on silicon and metals, r²SCAN+rVV10's energy from the gas was off by 0.38 eV on average (70% of their mean size), and too low in 16. Against seven measured activation energies of eliminations from silanes, halodisilanes and germanes in the gas, r²SCAN+rVV10 with zero-point terms was off by 0.18 eV on average (8%), and missed our mark on the changes between like reactions (0.28 eV off, or about 100% of their mean size). On those molecules ωB97M-V (7%) and CCSD(T) (5%) met our marks. The highest step of one atom's removal didn't predict the measured activation energies of eight whole etches of Si and SiO₂, and missed our mark. Three of those, all by halogens or their atoms, had a stage for which no path to a stable product was found, and the other five were off by 0.8 eV on average (about 80%). These checks, and any counts of repeated searches, are from calculations in our DFT code, another code. The quickest 26 of 28 steps that were searched afresh in both codes had the same sort of outcome, though in one a search found only a part of the path. Their r²SCAN+rVV10 barriers and other energies differed by a mean 0.018 eV (under 2%), and by at most 0.05 eV but for two reaction energies (0.13 and 0.28 eV), whose searches probably found different products. The other 2 weren't compared. RPBE has no dispersion term, so can put a state that dispersion binds, as it does a large adsorbed molecule, far too high. The methods' agreement is therefore also counted without it. A value “on a cluster” is a hybrid's on the slab, corrected to the named method on a cluster that is cut from it, and so isn't independent of that hybrid's."}, {"for": ["2, (*O)SiF₃, bond to *O (a back bond)"], "about": "Plane-wave PAW DFT on slabs in VASP 6.6.1, with no zero-point terms. A learned potential proposed the structures, r²SCAN+rVV10 converged them, and any other method is a single point on those. Where 17 saddles from the same search were set against experiments, mostly for small molecules on silicon and metals, r²SCAN+rVV10's energy from the gas was off by 0.38 eV on average (70% of their mean size), and too low in 16. Against seven measured activation energies of eliminations from silanes, halodisilanes and germanes in the gas, r²SCAN+rVV10 with zero-point terms was off by 0.18 eV on average (8%), and missed our mark on the changes between like reactions (0.28 eV off, or about 100% of their mean size). On those molecules ωB97M-V (7%) and CCSD(T) (5%) met our marks. The highest step of one atom's removal didn't predict the measured activation energies of eight whole etches of Si and SiO₂, and missed our mark. Three of those, all by halogens or their atoms, had a stage for which no path to a stable product was found, and the other five were off by 0.8 eV on average (about 80%). These checks, and any counts of repeated searches, are from calculations in our DFT code, another code. The quickest 26 of 28 steps that were searched afresh in both codes had the same sort of outcome, though in one a search found only a part of the path. Their r²SCAN+rVV10 barriers and other energies differed by a mean 0.018 eV (under 2%), and by at most 0.05 eV but for two reaction energies (0.13 and 0.28 eV), whose searches probably found different products. The other 2 weren't compared. RPBE has no dispersion term, so can put a state that dispersion binds, as it does a large adsorbed molecule, far too high. The methods' agreement is therefore also counted without it."}], "agreement": {"margin": 0.03, "all methods but CCSD(T) on a cluster and RPBE and ωB97M-V on a cluster": {"on_each_pair's_order": {"agree": 0, "disagree": 0, "too_close_to_tell": 1}}, "all methods": {"on_each_pair's_order": {"agree": 0, "disagree": 1}}, "HSE06-D3(BJ) against r²SCAN+rVV10": {"on_each_pair's_order": {"agree": 0, "disagree": 0, "too_close_to_tell": 1}, "mean_difference": 0.1, "mean_absolute_difference_as_percent_of_the_mean_size": 7.4}, "rev-vdW-DF2 against r²SCAN+rVV10": {"on_each_pair's_order": {"agree": 0, "disagree": 0, "too_close_to_tell": 1}, "mean_difference": 0.09, "mean_absolute_difference_as_percent_of_the_mean_size": 6.7}, "RPBE against r²SCAN+rVV10": {"on_each_pair's_order": {"agree": 0, "disagree": 1}, "mean_difference": 0.67, "mean_absolute_difference_as_percent_of_the_mean_size": 49.6}}}, {"quantity": "the reaction energy, in eV", "methods_and_checks": [{"for": ["1, (*O)₂SiF₂, bond to *O (a back bond)"], "about": "Plane-wave PAW DFT on slabs in VASP 6.6.1, with no zero-point terms. A learned potential proposed the structures, r²SCAN+rVV10 converged them, and any other method is a single point on those. Where 17 saddles from the same search were set against experiments, mostly for small molecules on silicon and metals, r²SCAN+rVV10's energy from the gas was off by 0.38 eV on average (70% of their mean size), and too low in 16. Against seven measured activation energies of eliminations from silanes, halodisilanes and germanes in the gas, r²SCAN+rVV10 with zero-point terms was off by 0.18 eV on average (8%), and missed our mark on the changes between like reactions (0.28 eV off, or about 100% of their mean size). On those molecules ωB97M-V (7%) and CCSD(T) (5%) met our marks. The highest step of one atom's removal didn't predict the measured activation energies of eight whole etches of Si and SiO₂, and missed our mark. Three of those, all by halogens or their atoms, had a stage for which no path to a stable product was found, and the other five were off by 0.8 eV on average (about 80%). These checks, and any counts of repeated searches, are from calculations in our DFT code, another code. The quickest 26 of 28 steps that were searched afresh in both codes had the same sort of outcome, though in one a search found only a part of the path. Their r²SCAN+rVV10 barriers and other energies differed by a mean 0.018 eV (under 2%), and by at most 0.05 eV but for two reaction energies (0.13 and 0.28 eV), whose searches probably found different products. The other 2 weren't compared. RPBE has no dispersion term, so can put a state that dispersion binds, as it does a large adsorbed molecule, far too high. The methods' agreement is therefore also counted without it. A value “on a cluster” is a hybrid's on the slab, corrected to the named method on a cluster that is cut from it, and so isn't independent of that hybrid's."}, {"for": ["2, (*O)SiF₃, bond to *O (a back bond)"], "about": "Plane-wave PAW DFT on slabs in VASP 6.6.1, with no zero-point terms. A learned potential proposed the structures, r²SCAN+rVV10 converged them, and any other method is a single point on those. Where 17 saddles from the same search were set against experiments, mostly for small molecules on silicon and metals, r²SCAN+rVV10's energy from the gas was off by 0.38 eV on average (70% of their mean size), and too low in 16. Against seven measured activation energies of eliminations from silanes, halodisilanes and germanes in the gas, r²SCAN+rVV10 with zero-point terms was off by 0.18 eV on average (8%), and missed our mark on the changes between like reactions (0.28 eV off, or about 100% of their mean size). On those molecules ωB97M-V (7%) and CCSD(T) (5%) met our marks. The highest step of one atom's removal didn't predict the measured activation energies of eight whole etches of Si and SiO₂, and missed our mark. Three of those, all by halogens or their atoms, had a stage for which no path to a stable product was found, and the other five were off by 0.8 eV on average (about 80%). These checks, and any counts of repeated searches, are from calculations in our DFT code, another code. The quickest 26 of 28 steps that were searched afresh in both codes had the same sort of outcome, though in one a search found only a part of the path. Their r²SCAN+rVV10 barriers and other energies differed by a mean 0.018 eV (under 2%), and by at most 0.05 eV but for two reaction energies (0.13 and 0.28 eV), whose searches probably found different products. The other 2 weren't compared. RPBE has no dispersion term, so can put a state that dispersion binds, as it does a large adsorbed molecule, far too high. The methods' agreement is therefore also counted without it."}], "agreement": {"margin": 0.03, "all methods but RPBE": {"on_each_pair's_order": {"agree": 1, "disagree": 0}}, "all methods": {"on_each_pair's_order": {"agree": 0, "disagree": 1}}, "HSE06-D3(BJ) against r²SCAN+rVV10": {"on_each_pair's_order": {"agree": 1, "disagree": 0}, "mean_difference": 0.075, "mean_absolute_difference_as_percent_of_the_mean_size": 17.2}, "rev-vdW-DF2 against r²SCAN+rVV10": {"on_each_pair's_order": {"agree": 1, "disagree": 0}, "mean_difference": -0.005, "mean_absolute_difference_as_percent_of_the_mean_size": 17.2}, "RPBE against r²SCAN+rVV10": {"on_each_pair's_order": {"agree": 0, "disagree": 1}, "mean_difference": -0.16, "mean_absolute_difference_as_percent_of_the_mean_size": 103.4}}}]}